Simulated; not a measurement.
{"material": "amorphous SiO₂/largely crystalline HfO₂ with an oxide layer of Na", "family": "dipole layers between amorphous silica and largely crystalline hafnia", "design": {"dopant": "Na", "codopant": null, "share": 50}, "added_cations_1e14_per_cm2": {"Na": 7.26}, "method": "Learned potentials made this structure. NEP89 quenched the two films, and PET-MAD relaxed them, and then, with every mass set to 25 u, melted the middle of the stack at 5000 K, held it at 3200 K for 4.5 ps, cooled it to 1400 K in 9 ps and then to 100 K, and relaxed it. r²SCAN at 500 eV (PAW, Γ point, dipole correction) then relaxed it for up to 12 steps, towards 0.12 eV/Å. Atoms tagged 0 stayed where the potentials put them, and those tagged 2 moved as one body. The undoped stacks' and crystalline oxides' values were calculated beforehand in the DFT code, with the same PAW files. A threshold shift is the vacuum step of a blank, which is the same stack with a layer of HfO₂, less this stack's.", "check_against_measurements": "This method missed its check: for six elements, differences between mean shifts were 0.32 V off, where 0.25 was allowed and predicting no change gives 0.44. That supports a large change's direction, and not its size. The other quantities are unchecked. No measured shift was compared for Na.", "limits": "There is no silicon channel, gate metal or fixed charge, and the layer was put at the interface by hand. The potentials have no explicit long-range electrostatics. PET-MAD's energies favour large dipoles more than r²SCAN's do, so it probably exaggerates differences between layers. The slab's free faces can set its gap. The melt's height is fixed by an assumed volume for each oxide, which the added thickness mostly repeats.", "note": "This is one small glass. Its step scatters from glass to glass by 0.6 to 1.2 V, depending on the layer, so only the mean of many is a prediction. A state's shares are as the DFT code divides it among the atoms, and another division would give other shares.", "zero_of_the_shifts": "The blank only adds HfO₂ to HfO₂, which should shift nothing, yet its vacuum step lies 0.26 ± 0.05 V from that of the stack with no layer, for an unknown cause. So the zero of these shifts is unsure by about that much, and those from the blank were mostly more negative than the measured ones.", "threshold_shift_of_all_cells_V": {"mean": -1.595, "standard_error": 0.097, "cells": 127, "mean_from_the_stack_with_no_layer": -1.33}, "r2SCAN": {"vacuum_step_hafnia_less_silica_eV": -0.008, "slab_gap_eV": 3.909, "highest_filled_state_shares": {"O": 0.92, "Si": 0.0, "Hf": 0.04, "Na": 0.04}, "lowest_empty_state_shares": {"O": 0.61, "Si": 0.16, "Hf": 0.02, "Na": 0.21}, "threshold_shift_V": -1.652, "largest_force_left_eV_per_angstrom": 0.252, "dopants": {"Na": {"effective_coordination_number": 3.85, "oxygen_bond_angstrom": 2.406, "share_of_its_oxygens_on_Si": 0.46, "share_of_its_oxygens_on_Hf": 0.62}}, "Si_O_Si_bridges": 47, "oxygens_on_one_Si": 4, "O_O_bonds": 0}, "structure_from_the_learned_potentials": {"cell_angstrom": [10.5, 10.5, 28.0], "elements": "O O O O O O Si O O O O Si O Si O O O O O O Si Si O O O Si O O Si Si O O Si O O O Si Si O O O Si O Si O Si O O O O O Si Si Si O O Si Si O Si O Si O Si O O O Si O O O Si O Hf Hf O O Hf O Hf Hf O O Hf O O Hf O O O O O Hf Hf Hf O O O O O O Hf O Hf O O O Hf O Hf O Hf Hf Hf O O Hf O O O O O O Hf O O O O O O O O Hf O O O Hf Hf O O Hf Hf O O O Na Na O Na Na O Na Na O Na Na", "tags": "011100101001001010101011100101000010110010110100011001110010010011011101122211221122222221111111222122221222111221111121211112221121122121222111111111111111", "positions_angstrom": [[5.513, 0.102, 5.568], [9.596, 0.65, 9.871], [0.151, 6.43, 12.268], [6.322, 6.882, 10.107], [1.048, 9.253, 6.331], [4.401, 6.578, 8.456], [4.263, 3.944, 9.696], [0.268, 1.223, 5.527], [5.454, 0.237, 12.888], [9.171, 1.807, 7.513], [7.974, 6.078, 5.399], [3.147, 2.771, 14.104], [6.774, 4.021, 6.377], [9.333, 6.546, 8.14], [8.027, 0.119, 12.018], [2.059, 8.61, 8.645], [9.607, 8.72, 11.197], [5.366, 3.629, 8.458], [9.422, 6.504, 9.761], [2.837, 3.448, 9.018], [5.116, 7.674, 9.363], [8.251, 4.642, 6.177], [3.904, 5.348, 10.495], [8.114, 6.602, 12.037], [4.913, 3.397, 11.093], [6.03, 10.327, 8.582], [4.247, 4.987, 6.414], [6.268, 0.035, 10.177], [10.263, 1.562, 8.665], [2.471, 8.627, 10.201], [8.074, 7.434, 7.586], [4.642, 2.486, 6.16], [9.298, 1.867, 5.893], [9.106, 3.44, 5.455], [0.12, 0.425, 12.365], [2.879, 0.58, 6.067], [6.443, 10.148, 11.805], [1.64, 5.947, 11.629], [4.71, 0.629, 8.041], [7.489, 8.835, 5.472], [2.541, 10.207, 13.179], [4.408, 0.924, 6.451], [1.814, 7.242, 10.699], [1.797, 0.7, 12.059], [7.22, 0.104, 7.528], [4.322, 4.805, 12.083], [5.75, 8.758, 8.345], [9.016, 5.047, 7.566], [2.831, 7.26, 6.511], [1.817, 1.831, 10.788], [1.942, 9.956, 10.853], [1.318, 0.357, 6.447], [1.547, 7.996, 7.238], [1.565, 3.209, 10.047], [2.859, 5.728, 12.669], [1.282, 4.542, 10.911], [7.268, 7.373, 6.152], [4.265, 6.544, 6.834], [6.421, 8.501, 12.118], [5.257, 3.793, 6.846], [1.049, 0.831, 7.984], [6.548, 6.939, 11.701], [5.643, 7.14, 6.192], [7.098, 10.354, 5.916], [4.212, 3.843, 13.45], [4.098, 8.439, 10.351], [0.276, 7.023, 7.52], [9.495, 10.367, 11.331], [5.58, 5.887, 12.472], [0.156, 3.028, 9.211], [8.124, 0.929, 5.255], [9.496, 7.099, 11.296], [2.21, 4.774, 19.06], [0.543, 1.974, 22.315], [0.543, 7.229, 22.313], [5.796, 3.127, 22.736], [0.585, 10.106, 16.994], [4.02, 10.15, 14.549], [9.297, 8.378, 22.737], [9.294, 9.814, 21.209], [0.536, 0.898, 18.57], [9.376, 10.099, 19.016], [2.288, 8.376, 22.739], [7.543, 7.23, 22.318], [7.543, 0.725, 20.728], [4.042, 0.724, 20.726], [2.293, 4.563, 21.216], [5.794, 8.378, 22.745], [9.294, 5.936, 22.686], [5.815, 5.225, 19.0], [5.781, 9.959, 19.046], [0.688, 7.561, 16.987], [5.814, 8.992, 17.174], [2.344, 8.757, 17.325], [7.572, 1.014, 18.527], [9.316, 7.339, 18.66], [7.547, 3.451, 20.921], [4.043, 5.976, 20.731], [0.546, 5.967, 20.733], [4.303, 7.643, 17.463], [0.545, 3.442, 20.924], [4.043, 7.227, 22.317], [5.79, 0.687, 22.683], [2.292, 9.812, 21.208], [0.442, 4.882, 17.072], [0.543, 8.691, 20.914], [2.296, 5.934, 22.687], [5.795, 4.567, 21.212], [7.633, 10.114, 17.059], [4.119, 0.91, 18.654], [9.28, 8.381, 15.271], [5.793, 9.815, 21.214], [9.297, 4.565, 21.215], [7.671, 6.06, 18.53], [8.025, 4.974, 16.897], [9.319, 4.801, 19.13], [2.089, 3.676, 17.191], [2.272, 10.078, 19.048], [2.291, 3.124, 22.744], [0.405, 2.312, 16.986], [4.044, 3.45, 20.927], [7.144, 7.543, 17.321], [2.768, 8.711, 15.336], [3.929, 6.01, 18.593], [3.796, 4.804, 17.004], [9.292, 0.684, 22.681], [4.044, 8.698, 20.928], [0.543, 0.718, 20.73], [2.503, 2.083, 18.373], [9.301, 2.104, 18.999], [7.542, 5.977, 20.733], [2.243, 3.584, 15.184], [9.379, 8.811, 17.166], [9.294, 3.126, 22.741], [5.791, 5.936, 22.686], [5.74, 2.003, 18.507], [7.544, 1.981, 22.311], [0.558, 6.266, 18.613], [7.542, 8.698, 20.927], [2.292, 0.682, 22.68], [4.042, 1.977, 22.312], [9.294, 3.476, 17.513], [4.022, 10.289, 16.979], [2.294, 7.308, 18.863], [5.731, 9.261, 15.188], [7.06, 0.823, 15.101], [3.431, 5.89, 14.947], [7.85, 2.251, 16.864], [7.358, 8.018, 14.361], [0.751, 1.256, 15.024], [3.968, 1.621, 14.923], [5.946, 3.715, 17.032], [7.729, 3.504, 9.164], [2.042, 2.072, 13.14], [9.855, 6.165, 15.491], [0.829, 8.732, 14.054]]}, "structure_after_r2SCAN": {"cell_angstrom": [10.5, 10.5, 28.0], "elements": "O O O O O O Si O O O O Si O Si O O O O O O Si Si O O O Si O O Si Si O O Si O O O Si Si O O O Si O Si O Si O O O O O Si Si Si O O Si Si O Si O Si O Si O O O Si O O O Si O Hf Hf O O Hf O Hf Hf O O Hf O O Hf O O O O O Hf Hf Hf O O O O O O Hf O Hf O O O Hf O Hf O Hf Hf Hf O O Hf O O O O O O Hf O O O O O O O O Hf O O O Hf Hf O O Hf Hf O O O Na Na O Na Na O Na Na O Na Na", "tags": "011100101001001010101011100101000010110010110100011001110010010011011101122211221122222221111111222122221222111221111121211112221121122121222111111111111111", "positions_angstrom": [[5.513, 0.102, 5.568], [9.599, 0.642, 9.865], [0.193, 6.421, 12.252], [6.35, 6.886, 10.078], [1.048, 9.253, 6.331], [4.401, 6.578, 8.456], [4.265, 3.956, 9.668], [0.268, 1.223, 5.527], [5.469, 0.382, 12.734], [9.171, 1.807, 7.513], [7.974, 6.078, 5.399], [3.205, 2.903, 13.938], [6.774, 4.021, 6.377], [9.333, 6.546, 8.14], [8.084, 0.196, 12.026], [2.059, 8.61, 8.645], [9.663, 8.759, 11.216], [5.366, 3.629, 8.458], [9.449, 6.564, 9.761], [2.837, 3.448, 9.018], [5.128, 7.667, 9.357], [8.251, 4.642, 6.177], [3.854, 5.339, 10.467], [8.155, 6.677, 12.036], [5.116, 3.503, 10.989], [6.03, 10.327, 8.582], [4.247, 4.987, 6.414], [6.349, 0.146, 10.136], [10.263, 1.562, 8.665], [2.474, 8.583, 10.198], [8.074, 7.434, 7.586], [4.642, 2.486, 6.16], [9.298, 1.867, 5.893], [9.106, 3.44, 5.455], [0.175, 0.516, 12.341], [2.879, 0.58, 6.067], [6.508, 10.222, 11.753], [1.677, 5.912, 11.607], [4.71, 0.629, 8.041], [7.489, 8.835, 5.472], [2.605, 10.371, 13.223], [4.408, 0.924, 6.451], [1.818, 7.17, 10.62], [1.863, 0.742, 12.02], [7.22, 0.104, 7.528], [4.392, 4.904, 12.029], [5.75, 8.758, 8.345], [9.016, 5.047, 7.566], [2.831, 7.26, 6.511], [1.887, 1.733, 10.653], [1.95, 9.858, 10.948], [1.318, 0.357, 6.447], [1.547, 7.996, 7.238], [1.579, 3.17, 10.042], [2.924, 5.786, 12.632], [1.316, 4.467, 10.973], [7.268, 7.373, 6.152], [4.265, 6.544, 6.834], [6.461, 8.596, 12.0], [5.257, 3.793, 6.846], [1.049, 0.831, 7.984], [6.605, 7.027, 11.66], [5.643, 7.14, 6.192], [7.098, 10.354, 5.916], [4.365, 3.866, 13.294], [4.104, 8.415, 10.352], [0.276, 7.023, 7.52], [9.558, 10.398, 11.34], [5.62, 5.997, 12.432], [0.174, 3.015, 9.226], [8.124, 0.929, 5.255], [9.551, 7.139, 11.292], [2.581, 4.808, 18.71], [0.922, 2.031, 21.966], [0.923, 7.286, 21.964], [6.175, 3.184, 22.388], [0.982, 10.126, 16.66], [4.265, 10.267, 14.44], [9.676, 8.436, 22.389], [9.673, 9.871, 20.861], [0.925, 0.939, 18.24], [9.773, 10.138, 18.667], [2.667, 8.434, 22.391], [7.922, 7.288, 21.97], [7.922, 0.782, 20.38], [4.422, 0.782, 20.378], [2.672, 4.62, 20.868], [6.173, 8.435, 22.397], [9.673, 5.994, 22.338], [6.186, 5.239, 18.655], [6.141, 10.024, 18.705], [1.061, 7.58, 16.641], [6.179, 9.035, 16.866], [2.727, 8.755, 17.055], [7.951, 1.055, 18.181], [9.655, 7.366, 18.294], [7.926, 3.508, 20.573], [4.422, 6.033, 20.383], [0.926, 6.025, 20.385], [4.683, 7.682, 17.195], [0.924, 3.499, 20.576], [4.422, 7.284, 21.969], [6.17, 0.744, 22.335], [2.671, 9.869, 20.859], [0.791, 4.908, 16.778], [0.922, 8.749, 20.566], [2.675, 5.992, 22.339], [6.174, 4.624, 20.864], [8.016, 10.094, 16.775], [4.495, 0.978, 18.324], [9.588, 8.462, 14.953], [6.172, 9.872, 20.865], [9.676, 4.622, 20.867], [8.022, 6.07, 18.157], [8.391, 4.986, 16.526], [9.667, 4.836, 18.779], [2.451, 3.717, 16.872], [2.655, 10.114, 18.714], [2.67, 3.181, 22.396], [0.792, 2.33, 16.661], [4.423, 3.507, 20.578], [7.439, 7.516, 16.919], [3.194, 8.621, 15.066], [4.309, 6.016, 18.257], [4.164, 4.829, 16.653], [9.671, 0.741, 22.333], [4.423, 8.756, 20.58], [0.922, 0.775, 20.381], [2.871, 2.123, 18.074], [9.669, 2.148, 18.662], [7.921, 6.034, 20.385], [2.326, 3.88, 14.866], [9.781, 8.846, 16.856], [9.673, 3.183, 22.393], [6.171, 5.993, 22.337], [6.118, 2.049, 18.117], [7.923, 2.038, 21.962], [0.903, 6.29, 18.281], [7.922, 8.756, 20.578], [2.671, 0.739, 22.332], [4.421, 2.034, 21.964], [9.669, 3.495, 17.16], [4.355, 10.316, 16.65], [2.651, 7.321, 18.538], [6.066, 9.353, 14.895], [7.827, 0.548, 14.732], [3.68, 6.205, 14.8], [8.277, 2.217, 16.477], [7.601, 7.694, 14.466], [1.046, 1.128, 14.8], [3.91, 1.762, 14.868], [6.317, 3.696, 16.558], [7.125, 2.903, 9.932], [2.127, 2.217, 12.938], [10.342, 6.155, 15.084], [1.164, 8.712, 13.953]]}, "run_times": ["melt and quench of 2 cells with the learned potential PET-MAD, 64 runs (156 atoms): 2,113 to 5,849 s each on 4 vCPUs (AMD EPYC, Intel Xeon).", "r²SCAN relaxation, 127 runs (156 atoms): 108 to 734 s each on 16 vCPUs (AMD EPYC, Intel Xeon).", "HSE06 single point, 4 runs (156 atoms): 373 to 751 s each on 16 vCPUs (AMD EPYC, Intel Xeon)."]}